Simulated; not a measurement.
{"formula": "WN2", "space_group": "P6_422", "property": "effective masses", "method": {"name": "r²SCAN without spin–orbit coupling or phonons, as the bare bands' conductivity masses, averaged over each edge's carriers at 300 K", "program": "The DFT code and BoltzTraP2 26.3.1", "known_error": "In our tests against HSE06 with spin–orbit coupling, r²SCAN's mean masses were 8% off for the electrons of 12 semiconductors and 13% off for the holes of nine, which were mostly too light."}, "notes": ["A carrier's mass is the harmonic mean over directions.", "The distance to the next band is the least at one k-point, among the states within 0.1 eV of the edge.", "Coordinates of k are in the reciprocal axes of the conventional cell.", "The remaining notes are on the crystal's structure and ground state.", "The gap in r²SCAN is typically 20 to 30% too narrow, by our tests."], "caution": "The crystal's structure or ground state is in some doubt; see the notes after the results.", "values": {"electron_mass_mₑ": 0.31, "electron_masses_by_direction_mₑ": {"in the ab plane": 0.27, "along c": 0.45}, "electron_density_of_states_mass_mₑ": 0.3, "effective_density_of_conduction_states_at_300_K_per_cm3": 4.2e+18, "conduction_bottom_at": "Γ", "distance_to_the_next_conduction_band_eV": 1.27, "hole_mass_mₑ": 0.89, "hole_masses_by_direction_mₑ": {"in the ab plane": 1.1, "along c": 0.67}, "hole_density_of_states_mass_mₑ": 2.0, "effective_density_of_valence_states_at_300_K_per_cm3": 6.8e+19, "valence_top_at": "near k = (0, 0, 0.47)", "distance_to_the_next_valence_band_eV": 0.0}, "structure": {"cell": {"a": 5.807, "c": 6.391}, "sites": [["W", "3c", 0.5, 0, 0], ["N", "6j", 0.2112, 0.4224, 0.5]], "relaxed_in": "r²SCAN", "starting_structure": "a calculated one from the Materials Project"}, "ground_state": {"method": "r²SCAN", "program": "dft", "energy_above_hull_meV_per_atom": 173, "magnetic_order": "none"}, "notes_on_the_results": {"notes": ["The remaining notes are on the crystal's structure and ground state.", "Another structure of this formula, one from the Materials Project in space group P6_3/mmc, lies 66 meV per atom below the crystal."]}, "run_times": {"this_property": ["r²SCAN single point with band energies, 2 runs (9 atoms, 4×4×4 k-mesh): 10 s (bands at 32 k-points) and 16 s (bands at 78 k-points) on 4 vCPUs (AMD EPYC).", "r²SCAN single point with band energies, 4 runs (9 atoms, 4×4×4 k-mesh): from 8 s (bands at 155 k-points) to 11 s (bands at 320 k-points) on 16 vCPUs (AMD EPYC), summing to 36 s.", "BoltzTraP2, band interpolation and Boltzmann transport (9 atoms, 4 bands, 480 irreducible k-points): 22 s on 4 vCPUs (Intel Xeon).", "Together these used 13 vCPU-minutes."]}}